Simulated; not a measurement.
{"formula": "C22H36N4O8", "space_group": "P-1", "property": "effective masses", "method": {"name": "r²SCAN+rVV10 without spin–orbit coupling or phonons, as the bare bands' conductivity masses, averaged over each edge's carriers at 300 K", "program": "The DFT code and BoltzTraP2 26.3.1"}, "notes": ["A carrier's mass is the harmonic mean over directions.", "The distance to the next band is the least at one k-point, among the states within 0.1 eV of the edge.", "A density-of-states mass gives the effective density of states at 300 K, and can lie under the conductivity mass where a band isn't parabolic.", "Values are capped at 50 mₑ. A heavier mass is only rough, and the interpolation's noise can make it far too light.", "Coordinates of k are in the reciprocal axes of the conventional cell.", "The remaining notes are on the crystal's structure and ground state.", "In a crystal of molecules, the gap in r²SCAN+rVV10 was typically 35 to 45% narrower than by G₀W₀ in our tests."], "structure": {"cell": {"a": 7.644, "b": 9.038, "c": 9.102, "alpha": 72.05, "beta": 76.2, "gamma": 79.05}, "sites": [["C", "2i", 0.0076, 0.2565, 0.4732], ["C", "2i", 0.0525, 0.5985, 0.6205], ["C", "2i", 0.0987, 0.2579, 0.2183], ["C", "2i", 0.1034, 0.1661, 0.371], ["C", "2i", 0.1761, 0.2208, 0.0679], ["C", "2i", 0.2929, 0.9669, 0.7392], ["C", "2i", 0.3147, 0.6986, 0.1849], ["C", "2i", 0.3215, 0.651, 0.9435], ["C", "2i", 0.3576, 0.1257, 0.681], ["C", "2i", 0.4196, 0.6983, 0.7746], ["C", "2i", 0.4382, 0.7149, 0.2841], ["H", "2i", 0.0157, 0.7791, 0.3999], ["H", "2i", 0.0301, 0.5059, 0.8648], ["H", "2i", 0.1279, 0.4952, 0.5893], ["H", "2i", 0.1689, 0.0472, 0.403], ["H", "2i", 0.1829, 0.7118, 0.9585], ["H", "2i", 0.1928, 0.9612, 0.673], ["H", "2i", 0.2088, 0.8, 0.1673], ["H", "2i", 0.2276, 0.9461, 0.8637], ["H", "2i", 0.2472, 0.593, 0.2472], ["H", "2i", 0.2438, 0.2176, 0.6904], ["H", "2i", 0.312, 0.5249, 0.9777], ["H", "2i", 0.3413, 0.6707, 0.7014], ["H", "2i", 0.3622, 0.7117, 0.4028], ["H", "2i", 0.4011, 0.1275, 0.8959], ["H", "2i", 0.4309, 0.146, 0.5591], ["H", "2i", 0.4193, 0.9595, 0.2033], ["H", "2i", 0.4494, 0.3803, 0.7102], ["H", "2i", 0.4446, 0.3675, 0.238], ["O", "2i", 0.1474, 0.3204, 0.9418], ["O", "2i", 0.2696, 0.0873, 0.0735], ["O", "2i", 0.4215, 0.6868, 0.0386], ["O", "2i", 0.4497, 0.858, 0.7178], ["N", "2i", 0.003, 0.4006, 0.2267], ["N", "2i", 0.4802, 0.1364, 0.7809]], "relaxed_in": "r²SCAN+rVV10", "starting_structure": "a measured one from the Crystallography Open Database"}, "values": {"electron_mass_mₑ": 5.8, "electron_masses_by_direction_mₑ": {"at 18° from [01−1]": 2.7, "at 18° from b": 7.0, "at 2° from the normal to the bc plane": "over 50"}, "electron_density_of_states_mass_mₑ": 6.5, "effective_density_of_conduction_states_at_300_K_per_cm3": 4.2e+20, "conduction_bottom_at": "zone-boundary point k = (0.5, 0, 0.5)", "distance_to_the_next_conduction_band_eV": 0.12, "hole_mass_mₑ": "over 50", "hole_masses_by_direction_mₑ": {"at 6° from c": 26, "at 9° from the normal to the bc plane": "over 50", "at 4° from the normal to the ac plane": "over 50"}, "hole_density_of_states_mass_mₑ": 16, "effective_density_of_valence_states_at_300_K_per_cm3": 1.6e+21, "valence_top_at": "zone-boundary point k = (0.5, 0, 0.5)", "distance_to_the_next_valence_band_eV": 0.11}, "ground_state": {"method": "r²SCAN+rVV10", "program": "dft", "energy_above_hull_meV_per_atom": 179, "magnetic_order": "none"}, "notes_on_the_results": {"notes": ["Electrons, whose edge lies at the zone-boundary point k = (0.5, 0, 0.5): 2.70 mₑ at 18° from [01−1], 6.98 at 18° from b and 120 at 2° from the normal to the bc plane, with a harmonic mean of 5.75. Their density-of-states mass, with all bands and valleys, is 6.49 mₑ. At the edge's own wavevector, the next band lies 0.29 eV higher. Among the states within 0.1 eV of the edge, that vertical distance falls to about 0.12 eV.", "Holes, whose edge lies at the zone-boundary point k = (0.5, 0, 0.5): 25.7 mₑ at 6° from c, 89 at 9° from the normal to the bc plane and 180 at 4° from the normal to the ac plane, with a harmonic mean of 54. Their density-of-states mass, with all bands and valleys, is 15.8 mₑ. At the edge's own wavevector, the next band lies 0.15 eV lower. Among the states within 0.1 eV of the edge, that vertical distance falls to about 0.11 eV.", "The remaining notes are on the crystal's structure and ground state.", "Its volume ends 6% smaller than in the measured structure from which it began. The calculation leaves out thermal and zero-point expansion."], "on_the_method": {"known_error": "We have no test on crystals of molecules or on bands as narrow as its electrons' and holes', whose masses depend strongly on the functional, and whose real carriers often hop as small polarons."}}, "run_times": {"this_property": ["r²SCAN+rVV10 single point with band energies, 5 runs (70 atoms, 3×3×3 k-mesh): from 14 s (bands at 51 k-points) to 2.0 min (bands at 320 k-points) on 16 vCPUs, summing to 4.1 min.", "BoltzTraP2, band interpolation and Boltzmann transport (70 atoms, 5 bands, 395 irreducible k-points): 4 s on 4 vCPUs (Intel Xeon).", "Together these used 65 vCPU-minutes."]}}